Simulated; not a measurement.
{"material": "amorphous B₅₂Al₄₈ oxide", "family": "silicate glasses and oxynitrides", "design": {"base": "B", "second": "Al", "second_percent": 48, "third": null, "third_percent": 0, "fourth": null, "fourth_percent": 0, "nitrogen": 0}, "nominal_atomic_percent": {"Al": 19.2, "B": 20.8, "O": 60.0}, "method": "The learned potential PET-MAD-S 1.6 cooled 6 melts of about 100 atoms (starting temperature 3300 to 3700 K) at 90 to 100 K/ps, with its pressure corrected to DFT's, to 45% of their starting temperature, and then to 300 K in a few ps. r²SCAN+rVV10 then relaxed each glass's atoms and volume at 0 K. Springs kept the hot anions from pairing. So fast a quench leaves more disorder than a real glass has, and the composition may really crystallise or unmix. VASP then calculated the cells in r²SCAN+rVV10 at one k-point, without spin. A cell counts as relaxed if no force is over 0.15 eV/Å. A learned potential proposes how the ions follow a strain or a field, and directions in which it slides are pinned. That can leave one cell's modulus a fifth too high. The moduli are Voigt's averages, an upper bound. Neighbours are counted within 1.32 times the cation's usual distance to its three nearest anions, and their means are over the cations. The mean bond length averages each kind of bond's median. The formation energy is from the elements' crystals and molecules, whose runs had their own cutoff and k-meshes, with no correction. The electrons' responses are plain r²SCAN's. The spectrum is of independent electrons on a finer mesh, with the empty bands raised by HSE06's shift. Tauc's line is fitted where α is 30,000 to 200,000 per cm, and no gap is given where it ends well below the cells' lowest transitions. The index is at 633 nm, from ε∞ in a finite field, with that spectrum's dispersion.", "check_against_measurements": {"summary": "Against measurements on dense films and bulk glasses of oxides and oxynitrides, this method's mean error, and its root-mean-square error in a change, were: density 1% low and 5% (45 cases); Young's modulus 18% low and 21% (29 cases); index 1% high and 3% (34 cases); dielectric constant κ 3% low and 37% (76 cases); Tauc gap 13% low and 23% (31 cases, and 1 with no value). Over amorphous materials of all sorts, they were 1% high and 2% for 50 bond lengths, and 1% high and 13% for 53 coordination numbers. No formation energy or thermal conductivity was compared.", "properties": {"density": {"bar": "met", "least_change_taken_as_resolved": "12%"}, "Young's modulus": {"bar": "missed, with an error in a change of 21% (23% among films), against a bar of 11% and 64% for predicting no change", "least_change_taken_as_resolved": "26%"}, "refractive index": {"bar": "missed, with an error in a change of 4.1% among films, against a bar of 3.5% and 19% for predicting no change", "least_change_taken_as_resolved": "7%"}, "dielectric constant κ": {"bar": "missed, with an error in a change of 37% (45% among films), against a bar of 15% and 90% for predicting no change", "least_change_taken_as_resolved": "57%"}, "Tauc gap": {"bar": "missed, with an error in a change of 23%, against a bar of 9% and 39% for predicting no change", "least_change_taken_as_resolved": "26%"}, "mean bond length": {"bar": "missed, with an error in a change of 2.7% among films, against a bar of 2% and 22% for predicting no change", "least_change_taken_as_resolved": "4%"}, "mean coordination number": {"bar": "missed, with an error in a change of 13% (15% among films), against a bar of 10% and 69% for predicting no change", "least_change_taken_as_resolved": "17%"}}}, "density_g_per_cm3": {"mean": 2.496, "standard_error": 0.059, "cells": 6}, "youngs_modulus_gpa": {"mean": 87.173, "standard_error": 6.816, "cells": 6}, "refractive_index": {"mean": 1.571, "standard_error": 0.019, "cells": 4}, "static_dielectric_constant": {"mean": 5.816, "standard_error": 0.368, "cells": 4}, "tauc_gap_ev": {"mean": 6.682, "standard_error": 0.107, "cells": 4}, "mean_coordination": {"mean": 3.792, "standard_error": 0.044, "cells": 6}, "mean_bond_length_angstrom": {"mean": 1.627, "standard_error": 0.005, "cells": 6}, "formation_energy_ev_per_atom": {"mean": -2.832, "standard_error": 0.008, "cells": 6}, "reuss_lower_bound_on_youngs_modulus_gpa": 79.055, "neighbours": {"Al": {"O": {"number": 4.548, "median_distance_angstrom": 1.812}}, "B": {"O": {"number": 3.096, "median_distance_angstrom": 1.376}}, "O": {"Al": {"number": 1.453, "median_distance_angstrom": 1.812}, "B": {"number": 1.075, "median_distance_angstrom": 1.376}}}, "spectrum": {"note": "Near and below the gap it includes the defect states that so fast a quench leaves.", "photon_energy_ev": [5.7, 6.2, 6.7, 7.2, 7.7, 8.2, 8.7, 9.2, 9.7], "epsilon_2": [0.001, 0.006, 0.031, 0.089, 0.226, 0.408, 0.707, 1.098, 1.615]}, "notes_on_the_results": {"remarks": ["HSE06's highest filled and lowest empty levels at Γ, which may be a defect's, lie 5.72, 6.03, 6.30, 6.27 eV apart in the cells. It puts the six levels on each side of the gap 1.15 eV further apart, on average, than r²SCAN does.", "Tauc's line is fitted to the cells' mean r²SCAN spectrum of independent electrons, raised by that much, where α is 30,000 to 200,000 cm⁻¹. α first reaches 10,000 cm⁻¹ at 6.90 eV and 100,000 cm⁻¹ at 8.35 eV.", "The cells' own indices are 1.514, 1.585, 1.596, 1.588, and those cells' mean density is 2.492 g/cm³."]}, "run_times": ["melt and quench on the learned potential PET-MAD-S 1.6 (with VASP's single points, to correct its pressure), 6 runs (100 atoms): 4,226 to 9,264 s each on 4 vCPUs (AMD EPYC, Intel Xeon).", "r²SCAN+rVV10 relaxation in VASP, 6 runs (100 atoms): 205 to 340 s each on 16 vCPUs (AMD EPYC, Intel Xeon).", "r²SCAN response to a field in VASP, 4 runs (100 atoms): 858 to 3,098 s each on 16 vCPUs (AMD EPYC).", "r²SCAN+rVV10 force constants in VASP, 4 runs (100 atoms): 497 to 556 s each on 16 vCPUs (AMD EPYC, Intel Xeon).", "r²SCAN+rVV10 elastic constants in VASP, 6 runs (100 atoms): 532 to 1,058 s each on 16 vCPUs (AMD EPYC, Intel Xeon).", "HSE06 levels in VASP, 4 runs (100 atoms): 98 to 154 s each on 16 vCPUs (AMD EPYC).", "r²SCAN optical spectrum in VASP, 4 runs (100 atoms): 373 to 1,036 s each on 16 vCPUs (AMD EPYC).", "r²SCAN response to a field in VASP (again, by damped steps, as the Born charges had missed their sum rule) (100 atoms): 1,241 s on 16 vCPUs (AMD EPYC)."]}